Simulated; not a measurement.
{"formula": "Bi2Sn3Se6", "space_group": "R-3m", "property": "spin–orbit splittings at the band edges", "method": {"name": "r²SCAN with spin–orbit coupling", "program": "dft", "known_error": "In our tests on 11 semiconductors with no atom heavier than tellurium, r²SCAN's split-off energies were typically 5% under the measured ones (in Carrier and Wei, arXiv:cond-mat/0403409), while its gaps are usually too narrow, and its spin splittings have had only one test against measurement (Sakano et al., arXiv:1205.3005)."}, "notes": ["The bands, and so the gap, were made self-consistent with spin–orbit coupling, with no atom moved.", "The remaining notes are on the crystal's structure and ground state.", "Without spin–orbit coupling, the gap in r²SCAN+rVV10 of a compound of Pb, Bi or Po can be far wider than the real one, as it is in PbTe and Bi₂Te₃.", "With spin–orbit coupling a gap in r²SCAN+rVV10 is usually too narrow, so it needn't be nearer the real one than the gap without."], "values": {"r²SCAN_gap_without_the_coupling_eV": 0.32, "r²SCAN_gap_with_the_coupling_eV": 0.0}, "structure": {"cell": {"a": 4.19, "c": 60.455}, "sites": [["Bi", "6c", 0, 0, 0.4522], ["Sn", "3a", 0, 0, 0], ["Sn", "6c", 0, 0, 0.2751], ["Se", "6c", 0, 0, 0.0867], ["Se", "6c", 0, 0, 0.1894], ["Se", "6c", 0, 0, 0.3623]], "relaxed_in": "r²SCAN+rVV10", "starting_structure": "a calculated one, made by putting other elements into a structure from the Materials Project or the Crystallography Open Database and relaxing it with the learned potential PET-OMat"}, "ground_state": {"method": "r²SCAN+rVV10", "program": "dft", "energy_above_hull_meV_per_atom": 22, "magnetic_order": "none"}, "notes_on_the_results": {"notes": ["With the coupling any gap is under 0.05 eV in this functional, so there are no band edges to tell of.", "HSE06 with the coupling keeps a gap, of 0.05 eV."]}, "run_times": {"this_property": ["r²SCAN single point, 2 runs (11 atoms): 10 s (49 k-points) and 15 s (169 k-points) on 4 vCPUs (AMD EPYC).", "r²SCAN single point with band energies (11 atoms, 100 k-points, bands at 56 k-points): 9 s on 16 vCPUs (AMD EPYC).", "r²SCAN single point with band energies, 3 runs (11 atoms, 100 k-points): from 19 s to 20 s (both of those: bands at 31 k-points) on 4 vCPUs (AMD EPYC), summing to 59 s.", "r²SCAN+SOC single point with band energies (11 atoms, 49 k-points, with a search for the band edges over many further k-points): 16 s on 16 vCPUs (AMD EPYC).", "Together these used 12 vCPU-minutes."]}}